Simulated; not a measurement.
{"material": "amorphous Si₁₆Te₈₄", "nominal_atomic_percent": {"Si": 16.0, "Te": 84.0}, "how_its_cells_were_made": "A learned potential (a NEP) cooled 6 melts of about 100 atoms (starting temperature 1200 K) at 0.7 K/ps, under 0.3 GPa, and another, PET-MAD, annealed them. VASP, in r²SCAN+rVV10 without spin, then relaxed each glass's atoms and volume at 0 K. The melts were cooled under a load, which was chosen to bring six trial glasses near their measured densities. So fast a quench leaves more disorder than a real glass has, and the composition may really crystallise or unmix.", "cell": "Number 3 of 6. One cell's values scatter about the glass's.", "atoms_in_the_cell": {"Si": 16, "Te": 84}, "structure": {"method": "A learned potential's quench, last relaxed in r²SCAN+rVV10 by our DFT code.", "cubic_cell_side_angstrom": 15.445, "positions_angstrom": {"Si": [[5.7, 9.62, 13.99], [5.86, 14.61, 7.58], [2.2, 6.03, 4.47], [7.11, 14.17, 5.62], [3.92, 4.99, 3.25], [10.49, 5.83, 1.6], [14.38, 11.17, 0.85], [6.43, 11.52, 3.89], [5.02, 8.27, 4.93], [13.54, 10.08, 3.71], [1.57, 12.57, 14.31], [2.38, 3.95, 11.24], [3.85, 12.43, 8.92], [1.62, 2.37, 5.06], [3.21, 12.35, 12.6], [3.8, 15.19, 14.62]], "Te": [[2.06, 0.83, 13.13], [1.95, 12.97, 10.52], [11.41, 10.51, 5.06], [12.09, 6.86, 11.44], [10.11, 12.14, 9.44], [6.67, 1.54, 8.22], [1.84, 1.07, 8.5], [0.07, 0.81, 6.31], [12.23, 0.62, 11.1], [11.96, 6.1, 5.5], [5.35, 3.14, 4.15], [0.99, 10.29, 15.14], [7.14, 9.06, 10.34], [6.01, 5.07, 9.91], [2.21, 1.59, 2.75], [6.21, 13.09, 9.56], [1.22, 7.86, 2.99], [3.04, 7.05, 0.14], [12.76, 3.33, 10.77], [11.91, 13.14, 5.64], [14.98, 12.07, 3.15], [12.83, 4.32, 14.23], [8.77, 12.29, 15.27], [8.69, 4.04, 1.96], [0.45, 6.58, 9.21], [12.86, 9.25, 1.43], [11.56, 2.23, 2.91], [0.57, 3.4, 9.52], [12.91, 5.13, 1.43], [7.43, 3.46, 13.2], [0.32, 4.52, 5.16], [10.22, 7.33, 3.59], [5.16, 3.59, 14.89], [15.24, 9.42, 9.79], [13.05, 9.25, 7.97], [0.36, 12.34, 6.76], [11.26, 8.4, 13.76], [7.47, 10.12, 2.04], [5.89, 13.95, 3.41], [5.45, 6.95, 2.75], [8.43, 0.7, 10.16], [7.18, 8.39, 6.22], [3.76, 9.9, 12.4], [9.6, 14.11, 13.32], [8.81, 5.09, 8.1], [13.97, 9.28, 12.2], [3.46, 14.0, 6.96], [9.22, 2.58, 15.11], [5.24, 13.72, 13.17], [7.6, 6.58, 11.65], [10.81, 0.09, 8.79], [1.53, 9.83, 6.86], [11.36, 12.51, 11.91], [10.29, 4.59, 11.1], [4.99, 10.49, 0.77], [8.59, 0.78, 5.52], [9.36, 7.01, 15.13], [2.5, 13.81, 0.84], [9.8, 9.37, 9.43], [3.91, 1.9, 11.31], [14.99, 1.32, 0.7], [13.75, 0.66, 3.17], [5.46, 1.1, 0.5], [14.76, 8.28, 5.04], [9.43, 0.24, 2.83], [2.47, 4.12, 1.33], [13.06, 12.87, 14.96], [7.16, 5.62, 5.85], [3.92, 9.99, 8.45], [15.04, 13.69, 13.2], [3.39, 7.03, 6.46], [0.94, 4.21, 13.31], [3.52, 6.1, 10.57], [1.03, 6.92, 13.62], [13.24, 6.27, 8.46], [4.15, 10.6, 4.41], [3.79, 2.53, 6.44], [5.44, 7.03, 14.02], [12.76, 1.55, 14.58], [10.7, 3.87, 6.5], [7.88, 10.58, 13.13], [7.97, 11.79, 5.87], [13.4, 12.24, 8.25], [10.65, 13.27, 2.95]]}}, "density": {"method": "The volume that VASP's r²SCAN+rVV10 gave after the learned potential's quench.", "known_error": "It was about 4% under the measured density in 32 chalcogenide glasses and films.", "g_per_cm3": 5.03}, "thermal_conductivity": {"method": "Calculated by the harmonic theory of Allen and Feldman, in r²SCAN+rVV10 without spin, by our plane-wave PAW DFT code. That relaxed the cell's atoms again at its volume, to 0.003 eV/Å, and found its force constants by perturbation theory, at 300 eV and Γ. They were interpolated to 4×4×4 wavevectors, with the long-ranged forces of the Born charges. A mode's diffusivity sums its couplings to the others by the heat flux, and we gave that sum's delta function a Gaussian's standard deviation of 0.28 meV, which is four spacings of the lower half of the modes. The modes have Bose–Einstein statistics, and the structure is frozen at every temperature. Anharmonicity, the long free paths of sound waves, any electrons' heat and a film's interfaces are left out.", "known_error": "It usually reads low, and it failed its check on changes. For about 35 chalcogenide glasses and films at room temperature, it gave a median of about 0.75 of the measured value, and 0.6 to 1.15 for eight in ten. Most bulk selenides read about 0.7, as did Ge₂Sb₂Te₅, the best-measured film, while one laboratory's films and two Te-rich glasses mostly read high. It followed the changes among bulk Ge–Ga–Se glasses, but among like tellurides it did worse than assuming none. Other temperatures are unchecked, and many such glasses soften or crystallise below 600 K.", "at_300_k_w_per_m_k": 0.116, "along_x_y_and_z_at_300_k_w_per_m_k": [0.113, 0.104, 0.131], "by_temperature_w_per_m_k": {"100 K": 0.109, "150 K": 0.113, "200 K": 0.114, "250 K": 0.115, "300 K": 0.116, "400 K": 0.116, "500 K": 0.117, "600 K": 0.117}}, "dielectric_response": {"method": "Perturbation theory in r²SCAN+rVV10 by our DFT code, on one shifted k-point, with the ions' part from the harmonic modes at Γ. One soft mode can dominate that part in a cell.", "known_error": "These weren't checked against measurements, and defect levels in a quenched cell's gap can inflate them. In 99 chalcogenide cells the electronic constant was a median 6% above that of a method in VASP, and the static one 9%. In this cell, the program warned that the k-points may be too few for this response.", "electronic_dielectric_constant": 13.5, "static_dielectric_constant": 23.1, "mean_born_charges_e": {"Si": 1.92, "Te": -0.37}}, "run_times": ["r²SCAN+rVV10 relaxation, perturbation theory with a field and Allen–Feldman sums in our DFT code (100 atoms): 3,261 s on 16 vCPUs (AMD EPYC)."]}